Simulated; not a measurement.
{"formula": "KCaInCl4", "space_group": "I4mm", "property": "relaxed structure and formation energy", "method": {"name": "r²SCAN+rVV10", "program": "dft"}, "notes": ["A learned potential took the relaxation's first steps, and DFT finished it. No distortion of lower symmetry was looked for, except any that an order of spins or orbitals brings, so the crystal may be unstable against one.", "The hull is built from a list of measured and predicted phases of these elements, in the same method. Most of those were relaxed by a learned potential and then loosely by DFT, which in a few left the potential's cell as it was.", "A label such as Cl1 counts that element's sites, in the structure's order.", "The formation energy is relative to bcc K, fcc Ca, fcc In and Cl₂ molecules.", "Our list of phases has no other structure of this formula, so none was compared.", "The gap of a halide in r²SCAN+rVV10 is typically 25 to 35% too narrow, by our tests."], "structure": {"cell": {"a": 5.256, "c": 15.754}, "sites": [["K", "2a", 0, 0, 0], ["Ca", "2a", 0, 0, 0.3617], ["In", "2a", 0, 0, 0.7127], ["Cl", "2a", 0, 0, 0.1925], ["Cl", "2a", 0, 0, 0.5393], ["Cl", "4b", 0, 0.5, 0.3767]], "relaxed_in": "r²SCAN+rVV10", "before_relaxation": {"source": "a calculated one from the Alexandria database", "space_group": "I4mm", "cell": {"a": 5.362, "c": 16.03}, "sites": [["K", "2a", 0, 0, 0], ["Ca", "2a", 0, 0, 0.3609], ["In", "2a", 0, 0, 0.71], ["Cl", "2a", 0, 0, 0.193], ["Cl", "2a", 0, 0, 0.5366], ["Cl", "4b", 0, 0.5, 0.3741]]}}, "values": {"formation_energy_eV_per_atom": -2.091, "energy_above_hull_meV_per_atom": 81, "cohesive_energy_eV_per_atom": 3.67, "band_gap_eV": 3.78, "gap_is_direct": true, "least_direct_gap_eV": 3.78, "density_g_per_cm3": 2.56, "volume_Å3_per_atom": 31.09, "magnetic_order": "none", "dimensions_of_bonding": 3, "is_polar": true, "nearest_neighbours_Å": {"Ca–Cl": 2.64, "In–Cl": 2.73, "K–Cl": 3.03}, "neighbours": {"K": "9 Cl (1 at 3.03, 4 at 3.27 and 4 at 3.77 Å)", "Ca": "6 Cl (4 at 2.64, 1 at 2.66 and 1 at 2.80 Å) [CaCl₆ octahedron, angles 85 to 95°]", "In": "1 Cl at 2.73 Å [8 more Cl at 3.69 to 3.73 Å]", "Cl1": "1 Ca at 2.66 Å and 1 K at 3.03 Å", "Cl2": "1 In at 2.73 Å, 1 Ca at 2.80 Å and 4 K at 3.77 Å", "Cl3": "2 Ca at 2.64 Å (170° apart) and 2 K at 3.27 Å"}, "lowest_mixture_of_other_formulas": [{"formula": "KCa2Cl5", "space_group": "P2_1/c", "share_of_atoms": 0.571, "formation_energy_eV_per_atom": -2.702, "structure_is_by_analogy": true}, {"formula": "KInCl3", "space_group": "P-3", "share_of_atoms": 0.357, "formation_energy_eV_per_atom": -1.758, "structure_is_by_analogy": true}, {"formula": "In", "share_of_atoms": 0.071}], "energy_above_that_mixture_meV_per_atom": 81}, "notes_on_the_results": {"notes": ["Through its 6 Cl, Ca shares corners with 4 Ca (Ca–Cl–Ca 170°). That count leaves out K and In.", "No moments survive from a start with parallel spins.", "The band gap is direct, at a point near k = (0.51, 0, 0.07). The conduction bands are as low at the zone-boundary point k = (0.5, 0, 0.5), to within 0.01 eV. Here k is in the reciprocal axes of the conventional cell."], "on_the_method": {"known_error": "On compounds with a large volume per atom in our tests, it missed measured formation enthalpies by 0.06 eV per atom and volumes by 1.7% on average. Its competing phases and elements may have used any of our builds. Put on one zero, their energies agreed within 0.13 meV per atom in nine of ten, but about one magnetic run in fifty ended in another state."}}, "run_times": {"relaxation_and_ground_state": ["The learned potential PET-MAD, first guess at the structure, which DFT may not use (7 atoms): 8 s on 4 vCPUs (AMD EPYC).", "r²SCAN+rVV10 single point, 2 runs (7 atoms): 10 s (200 k-points) and 14 s (36 k-points, spin-polarised) on 4 vCPUs (Intel Xeon).", "r²SCAN+rVV10 relaxation (7 atoms, 36 k-points, 6 steps): 14 s on 4 vCPUs (Intel Xeon).", "r²SCAN+rVV10 single point with band energies, 3 runs (7 atoms, 36 k-points): from 14 s (bands at 23 k-points) to 23 s (bands at 56 k-points) on 4 vCPUs (Intel Xeon), summing to 53 s.", "Together these used 6.6 vCPU-minutes."]}}